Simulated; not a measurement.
{"formula": "ZrNbAu", "space_group": "P4/nmm", "property": "electric field gradients and quadrupole couplings", "method": {"name": "r²SCAN", "program": "dft", "known_error": "These runs use's own PAW data, which differ from the ground state's."}, "notes": ["The gradients are for atoms at rest. Vzz is the tensor's principal value of largest size. A coupling is the size of eQVzz/h, for the isotope's tabulated quadrupole moment Q (Stone, IAEA, INDC(NDS)-0833, 2021).", "Spin–orbit coupling is left out, which can move the gradients at and beside Au. In our tests it moved some heavy elements' by next to nothing, and Bi's in Bi₂Se₃ by over half."], "caution": "Some of these results are doubtful; see the notes after them.", "values": {"sites": {"Zr": {"Vzz_1e21_V_per_m2": null}, "Nb": {"Vzz_1e21_V_per_m2": 6.72, "asymmetry": 0.0, "isotope": "93Nb", "quadrupole_coupling_size_MHz": 52.0, "highest_NQR_line_MHz": 8.67}, "Au": {"Vzz_1e21_V_per_m2": -16.6, "asymmetry": 0.0, "Vzz_axis": "along c (towards a neighbouring Zr)", "isotope": "197Au", "quadrupole_coupling_size_MHz": 219, "highest_NQR_line_MHz": 110}}}, "structure": {"origin_choice": 2, "cell": {"a": 3.474, "c": 9.564}, "sites": [["Zr", "2c", 0.25, 0.25, 0.2389], ["Nb", "2c", 0.25, 0.25, 0.5753], ["Au", "2c", 0.25, 0.25, 0.9158]], "relaxed_in": "r²SCAN", "starting_structure": "a calculated one from the Alexandria database"}, "ground_state": {"method": "r²SCAN", "program": "dft", "energy_above_hull_meV_per_atom": 26, "magnetic_order": "none"}, "notes_on_the_results": {"notes": ["In 10²¹ V/m², Vzz comes out as +0.15 (asymmetry 0.00) at Zr. That isn't given as a value, since it changes much with the k-points.", "By Löwdin's projections in the DFT code, Au's d orbitals hold 9.58 electrons, and dxy + dx²−y² − (dxz + dyz)/2 − dz² is +0.03, with z along the axis of Vzz. These counts move charge from anions to cations, so they compare only between sites with like neighbours, and to about 0.03 electron. A positive imbalance makes Vzz more positive, but uneven p orbitals, which aren't counted, often outweigh it.", "The gradient at Au is less sure than the known error says. Those of linear gold(I) were 11 to 38% too small, and those of square-planar gold(III) up to 1.9 mm/s off, most of all where the measured one is near zero.", "At Nb, a coarser mesh of k-points may change the gradient by up to a quarter, or by 0.04 × 10²¹ V/m² where it is small."]}, "run_times": {"this_property": ["r²SCAN single point with electric field gradients (6 atoms, 3,468 k-points): 48 s on 4 vCPUs (Intel Xeon).", "r²SCAN single point with electric field gradients on a coarser k-mesh as a check (6 atoms, 1,620 k-points): 35 s on 4 vCPUs (Intel Xeon).", "r²SCAN single point (6 atoms, 768 k-points): 13 s on 4 vCPUs (AMD EPYC).", "Together these used 6.4 vCPU-minutes."]}}